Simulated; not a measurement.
{"formula": "Li2SrGeSe4", "space_group": "I-42m", "property": "Bader charges", "method": {"name": "r²SCAN, with Bader's analysis of the density", "program": "our DFT code", "known_error": "In our tests on over 100 crystals, our DFT code's and VASP's mean charges of an element differed by 0.01 e in the median, and by about 0.3 e at most, in perchlorates, where our DFT code's match a calculation with all the electrons."}, "notes": ["A Bader charge is not an oxidation state: in a salt it's usually smaller, and in an alloy it also counts how the atoms share the space.", "Our own script averages the atoms' charges, and gives any maximum of the density on a bond between two like atoms of a non-metal or metalloid to those atoms.", "The remaining notes are on the crystal's structure and ground state.", "The gap in r²SCAN is typically 20 to 30% too narrow, by our tests."], "structure": {"cell": {"a": 6.917, "c": 8.12}, "sites": [["Li", "4d", 0, 0.5, 0.25], ["Sr", "2a", 0, 0, 0], ["Ge", "2b", 0, 0, 0.5], ["Se", "8i", 0.1976, 0.1976, 0.334]], "relaxed_in": "r²SCAN", "starting_structure": "a calculated one, made by putting other elements into a structure from the Materials Project or the Crystallography Open Database and relaxing it with the learned potential PET-OMat"}, "values": {"mean_charges_e": {"Li": 0.89, "Sr": 1.56, "Ge": 1.07, "Se": -1.1}, "mean_basin_volumes_Å3": {"Li": 4.0, "Sr": 20.2, "Ge": 14.7, "Se": 37.8}}, "ground_state": {"method": "r²SCAN", "program": "our DFT code", "energy_above_hull_meV_per_atom": 0, "magnetic_order": "none"}, "run_times": {"this_property": ["Our DFT code, r²SCAN single point with Bader charges (8 atoms, 192 k-points): 20 s on 4 vCPUs (Intel Xeon)."]}}